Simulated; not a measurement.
{"formula": "Sc2NiAs", "space_group": "Amm2", "property": "optical response and colour of a metal", "method": {"name": "r²SCAN", "program": "dft", "known_error": "In our tests on 21 metals, its reflectance near 633 nm missed the measured one by 4 percentage points in the median, but by 19 to 28 in copper, TiN and AuAl₂, and in an earlier test by 38 in VN."}, "notes": ["The spectrum is that of independent particles, without local fields or spin–orbit coupling. The free electrons' damping isn't calculated, but taken as 0.1 eV. The transitions between bands are smeared by 0.1 eV, and their lifetimes, which would smooth peaks and dips, are left out.", "A reflectance is a flat surface's at normal incidence, and the colour is that of its mirror reflection in daylight. They and ε are means over polarisations. The film is free-standing and has that mean ε, and the sunlight is AM1.5G. The sphere is far smaller than the wavelength, and a value for a range is a mean over photon energy.", "The lowest plasmon is taken as the first energy at which ε₁ rises through zero with an ε₂ under 2, or under 5 if that zero is sharp. The strongest peak of energy loss can lie far higher. Over 8 eV ε₁ often grazes zero, so the plasmon can be many eV wide, and another zero could have counted. Its energy hasn't been tested against measurement."], "structure": {"cell": {"a": 3.835, "b": 3.705, "c": 9.939}, "sites": [["Sc", "2a", 0, 0, 0], ["Sc", "2b", 0.5, 0, 0.2857], ["Ni", "2a", 0, 0, 0.7297], ["As", "2b", 0.5, 0, 0.5705]], "relaxed_in": "r²SCAN", "starting_structure": "a calculated one from the Alexandria database"}, "values": {"unscreened_plasma_energy_of_free_electrons_eV": 3.0, "least_unscreened_plasma_energy_over_polarisations_eV": 2.06, "polarisation_of_plasmon_and_onset": "along b", "lowest_plasmon_eV": 16.19, "interband_onset_eV": null, "reflectance_percent": {"450 nm": 46, "550 nm": 50, "633 nm": 48, "650 nm": 47}, "permittivity_at_633_nm": {"ε1": 7.5, "ε2": 19}, "interband_ε2": {"0.5 eV": 26, "0.75 eV": 19, "1 eV": 24, "1.25 eV": 17, "1.5 eV": 20, "2 eV": 19, "3 eV": 10, "5 eV": 8.6}, "colour_CIELAB": {"L*": 76, "a*": -4, "b*": 3, "C*": 5}, "sunlight_absorbed_by_an_opaque_piece_percent": 51, "daylight_through_a_10_nm_film_percent": 24, "width_of_hyperbolic_range_eV": 0.11, "absorption_of_a_small_sphere_in_water_um2_per_um3": {"400 to 700 nm": 16, "700 to 1350 nm": 5.8}, "mean_interband_ε2_from_800_to_2500_nm": 20}, "ground_state": {"method": "r²SCAN", "program": "dft", "energy_above_hull_meV_per_atom": 36, "magnetic_order": "none"}, "notes_on_the_results": {"notes": ["The free electrons' plasma energy is 3.00 eV (2.4 along a, 4.1 along b and 2.1 along c). The plasmon is given for light polarised along b, where the crystal conducts best. That polarisation's ε₁ first rises through zero at 1.10 eV, but with an ε₂ of 11 that is too damped to count as a plasmon. The lowest zero that is sharp, or has little loss, is the plasmon at 16.19 eV. By axis, the lowest plasmons are: 7.18 eV (a zero at 0.35 eV is too damped) along a, none under 8 eV (a zero at 1.10 eV is too damped) along b and none under 8 eV (a zero at 0.29 eV is too damped) along c.", "Up to 8 eV, the mean ε₂ of the transitions between bands has local peaks of 25 at 0.5 eV, 11 at 4.4 eV and 7.0 at 7.5 eV. For light polarised along b, the ε₂ of the transitions between bands is already over 1 at 0.3 eV, the lowest energy that is looked at, so no onset is given. A clear window, in which it stays under 1 just above the plasmon, is looked for only where the plasmon lies under 5 eV.", "At 633 nm, depending on the polarisation, it reflects 48% along a, 43% along b and 52% along c, a contrast of 9 points.", "Between 0.5 and 5 eV, a small sphere of it in water absorbs with its most prominent peak at 3.44 eV, where its cross-section for each volume is 33 μm² per μm³ and ε is 0.82 + 8.1i for the polarisation that absorbs most. By 5 eV that cross-section has risen further, to 55. The sphere's plasmon needs ε₁ near −3.5 and a small ε₂.", "From 0.65 eV to 0.76 eV the crystal is hyperbolic: ε₁ is negative for one polarisation and positive for another, and in both larger in size than ε₂. The loss matters least at 0.68 eV, where ε is 20 + 16i along a, −25 + 20i along b and 16 + 32i along c. Its lower end is set by the positive ε₁, and just beyond it ε is 17 + 17i along a. Its upper end is set by the negative ε₁, and just beyond it ε is −16 + 16i along b."]}, "run_times": {"this_property": ["r²SCAN single point with independent-particle optics (4 atoms, 864 k-points, 37 empty bands, k·p interpolation between the k-points): 17 min on 4 vCPUs (Intel Xeon 6975P-C)."]}}